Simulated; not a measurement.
{"formula": "PdP2", "space_group": "C2/c", "property": "point defect", "of": {"defect": "As on P's site"}, "method": {"name": "r²SCAN supercell at one k-point, searched from several starting structures in PBEsol, corrected for its size, and set against HSE06's band edges", "program": "VASP 6.6.1, with our DFT code for the band edges and the permittivity, and pydefect 0.10.1 for the correction", "known_error": "This sort of defect wasn't checked systematically, but donors' levels deeper than 0.1 eV were 0.4 eV from measured ones on average, and anion vacancies' 0.6 eV; formation energies were 0.5 eV off for Schottky and Frenkel pairs, nearly all in halides, and a like calculation of neutral oxygen vacancies was 0.8 eV off."}, "notes": ["Charges from +2 to −2 were calculated, in a supercell of 54 atoms whose images lie 10.0 Å apart. There, at one mean-value k-point, away from Γ, VASP relaxed 15 defect structures with PBEsol, and then, with r²SCAN, the best at each charge that the defect held. A relaxation stops, often at its first step in the second functional, once it is predicted to gain under 4 meV more in the first or 8 meV in the second, and that gain is counted. One that runs out of steps may have up to 50 meV left. The size correction (after Kumagai and Oba) uses a static permittivity of 18 to 21 by axis.", "An electron that might trap itself beside it wasn't sought. Only the nearest neighbours are listed, so longer bonds may be left out."], "values": {"host_band_gap_eV": 1.0, "stable_charges": [0], "transition_levels": [], "formation_energy_with_fermi_level_at_valence_band_top_eV": {"0": 0.16}, "formation_energy_with_fermi_level_in_mid_gap_eV": 0.16, "growth_for_these_energies": {"favours_the_defect": "most", "chemical_potentials_from_elements_at_0_K_eV": {"As": -0.26, "P": -0.49}, "in_equilibrium_with": ["solid PdAs₂ from the Materials Project"]}}, "structure": {"cell": {"a": 6.894, "b": 5.864, "c": 5.887, "beta": 121.67}, "sites": [["Pd", "4c", 0.25, 0.25, 0], ["P", "8f", 0.1862, 0.1241, 0.334]], "relaxed_in": "r²SCAN", "starting_structure": "a calculated one from the Materials Project"}, "ground_state": {"method": "r²SCAN", "program": "our DFT code", "energy_above_hull_meV_per_atom": 0, "magnetic_order": "none"}, "notes_on_the_results": {"notes": ["Aligned by the mean electrostatic potential, HSE06's valence-band top lies 0.43 eV below r²SCAN's, and its conduction-band bottom 0.01 eV above r²SCAN's, whose gap is 0.56 eV with the supercell's settings. Unless it is said below, a deep level stays put while those edges move, so its depth changes by that edge's shift.", "The defect is neutral at every Fermi level, with no level in the gap.", "At a charge of 0, it has 2 P at 2.32 Å and 2 Pd at 2.41 Å, where P had 2 P at 2.22 Å and 2 Pd at 2.35 Å.", "The remaining notes are on the crystal's structure and ground state.", "At its size, the gap in r²SCAN is typically 20 to 40% too narrow, by our tests, and can be under half the real one."]}, "run_times": {"this_property": ["Our DFT code, r²SCAN single point (6 atoms, 100 k-points): 6 s on 4 vCPUs (AMD EPYC).", "Our DFT code, HSE06 single point with band energies (6 atoms, 150 k-points, bands at 10 k-points): 81 s on 16 vCPUs (AMD EPYC).", "Our DFT code, r²SCAN single point with band energies (6 atoms, 175 k-points, bands at 4 k-points): 6 s on 4 vCPUs (AMD EPYC).", "Our DFT code, r²SCAN DFPT Γ-point phonons, permittivity and Born charges with their ground state (6 atoms, 216 k-points, 405-point k-mesh for the density and further k-points of its own for the field's response): 43 s on 16 vCPUs (AMD EPYC).", "pydefect, finite-size charge corrections, 12 runs: 2 to 3 s each on 4 vCPUs, summing to 29 s.", "Its runs, timed or not, include those on the perfect crystal, and any on an element, but not those behind its hull of competing phases."]}}